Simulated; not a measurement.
{"formula": "K4TeO5", "space_group": "I4", "property": "band gap", "method": {"name": "HSE06, without phonons or spin–orbit coupling, but for the values that name the coupling", "program": "dft", "known_error": "In our tests on 150 semiconductors to which it gave 1 to 4 eV, HSE06 missed the measured gap by 0.3 eV on average, and was up to about 1 eV too narrow in ionic ones."}, "notes": ["The change that spin–orbit coupling makes to the gap is from HSE06 made self-consistent with it.", "Coordinates of k are in the reciprocal axes of the conventional cell."], "structure": {"cell": {"a": 7.995, "c": 5.589}, "sites": [["K", "8c", 0.0902, 0.2994, 0], ["Te", "2a", 0, 0, 0.4638], ["O", "2a", 0, 0, 0.1313], ["O", "8c", 0.0745, 0.2243, 0.5245]], "relaxed_in": "r²SCAN", "starting_structure": "a calculated one from the Open Quantum Materials Database"}, "values": {"band_gap_eV": 3.49, "gap_type": "indirect", "valence_top_at": "zone-boundary point k = (1, 0, 0)", "conduction_bottom_at": "Γ", "least_direct_gap_eV": 3.55, "least_direct_gap_at": "Γ", "band_gap_with_spin_orbit_eV": 3.5, "least_direct_gap_with_spin_orbit_eV": 3.55}, "ground_state": {"method": "r²SCAN", "program": "dft", "energy_above_hull_meV_per_atom": 0, "band_gap_eV": 2.34, "band_gap_with_spin_orbit_eV": 2.35, "magnetic_order": "none"}, "run_times": {"this_property": ["HSE06 single point (10 atoms, 4×4×4 k-mesh): 15 s on 16 vCPUs (Intel Xeon).", "HSE06 single point with band energies (10 atoms, 3×3×3 k-mesh, bands at 1 k-point): 9 s on 16 vCPUs (Intel Xeon).", "HSE06+SOC single point with band energies (10 atoms, 3×3×3 k-mesh, bands at 1 k-point): 29 s on 16 vCPUs (AMD EPYC).", "Together these used 14 vCPU-minutes."]}}